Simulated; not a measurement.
{"formula": "NbPd12Cu3", "space_group": "P4/mmm", "property": "orbital make-up of the electronic states", "method": {"name": "r²SCAN, with Löwdin's projections of the states", "program": "our DFT code", "known_error": "In our tests on 61 crystals, our DFT code and VASP agreed within 0.05 eV on a centre and 1 point on a share nine times in ten, but another choice of orbitals often changes a share by 10 to 60% of itself, and typically moves a centre by 0.1 eV, or by 0.3 for an early metal's d and 0.7 for a metal's p."}, "notes": ["Our DFT code projects the states on free atoms' orbitals, made orthogonal by Löwdin's method, and our own script averages over energy, so counts and shares are approximate.", "A shell's centre is the mean energy of the middle 80% of its filled states, over all its element's atoms, and its marks are the means around their 10% and 90% points. Its count includes its share of the bonds, so a formally empty shell has one too.", "Energies are from the Fermi level, and states are counted down to −12 eV, or −17 for Nb 4d. A shell may have gaps between its marks, so its centre is a mean and needn't be a level. Weight in a distant band can pull a mark far out, and the centre too.", "Densities of states are of both spins, and are converged to about 5%, except beside narrow peaks and in dips. Those at the Fermi level are averaged over about 0.1 eV, so beside a steep edge they take in its tail.", "The rest of the states lies in shells that aren't named, such as most elements' outer s, or in no orbital, as between the atoms. Most metals' empty p shells aren't projected on, so their neighbours' counts and shares take in part of that weight."], "structure": {"cell": {"a": 3.886, "c": 15.306}, "sites": [["Nb", "1a", 0, 0, 0], ["Pd", "1c", 0.5, 0.5, 0], ["Pd", "1d", 0.5, 0.5, 0.5], ["Pd", "2h", 0.5, 0.5, 0.2528], ["Pd", "4i", 0, 0.5, 0.1265], ["Pd", "4i", 0, 0.5, 0.3773], ["Cu", "1b", 0, 0, 0.5], ["Cu", "2g", 0, 0, 0.2553]], "relaxed_in": "r²SCAN", "starting_structure": "a calculated one from the Alexandria database"}, "values": {"filled_shells": {"Nb 4d": {"electrons_per_atom": 3.9, "centre_eV": -3.36, "lower_mark_eV": -5.5, "upper_mark_eV": -0.7}, "Pd 4d": {"electrons_per_atom": 9.3, "centre_eV": -2.81, "lower_mark_eV": -4.9, "upper_mark_eV": -0.7}, "Cu 3d": {"electrons_per_atom": 9.8, "centre_eV": -2.0, "lower_mark_eV": -3.6, "upper_mark_eV": -0.8}}, "states_at_the_fermi_level_per_eV_per_atom": 0.79, "mean_states_per_eV_per_atom_in_ranges_from_the_fermi_level": {"−1.5 to 0 eV": 1.59, "−0.3 to 0 eV": 1.05, "0 to 0.3 eV": 0.62, "0 to 1.5 eV": 0.46}, "shares_at_the_fermi_level_percent": {"Pd 4d": 80, "Nb 4d": 5, "Cu 3d": 4, "the rest": 10}, "states_at_the_fermi_level_per_eV_per_atom_of_its_element": {"Nb 4d": 0.66, "Pd 4d": 0.85, "Cu 3d": 0.18}}, "ground_state": {"method": "r²SCAN", "program": "our DFT code", "energy_above_hull_meV_per_atom": 41, "magnetic_order": "none"}, "notes_on_the_results": {"notes": ["Within 1.5 eV of the Fermi level the density of states, per eV and atom and averaged over about 0.1 eV, is highest (2.26) at −0.70 eV. Within 1.5 eV of the Fermi level it is lowest (0.36) at +0.40 eV."]}, "run_times": {"this_property": ["Our DFT code, r²SCAN single point with density of states (16 atoms, 243 k-points, 1,445-point k-mesh for the density of states): 62 s on 16 vCPUs (Intel Xeon)."]}}